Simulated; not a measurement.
{"series": "recombinative desorption, as the reaction changes (crystal: Al₀.₅Ga₀.₅As; face: (110); cover of the other sites: none; site: two bonded surface atoms)", "what_changes": "the reaction", "about": "These values are gathered from the members' own records, and the series may have further members that aren't given here. A pair of members is compared in the methods that have both. The methods disagree on it if two put it in opposite orders, each by more than any stated margin, and it's otherwise too close to tell if one is within that margin. Signs are counted likewise. A percentage is null where the mean size is within the margin. Agreement between methods doesn't show that they're right.", "quantities": [{"quantity": "the barrier from the lowest earlier minimum on the surface to the saddle, in eV", "methods_and_checks": ["Plane-wave PAW DFT on slabs in the DFT code, with no zero-point terms. A learned potential proposed the structures, r²SCAN+rVV10 converged them, and any other method is a single point on those. This sort of step missed our check against measurements. Against 6 measured barriers to the desorption of H₂ from Si, Ge and diamond, and of HCl and HBr from Ge, with zero-point terms added and the lowest of our mechanisms for each, r²SCAN+rVV10 was off by 0.33 eV on average (15% of their mean size), and too high in 4. On the same structures the error was 0.34 eV (15%) in HSE06-D3(BJ), 0.43 eV (19%) in rev-vdW-DF2, 0.49 eV (21%) in RPBE. Of 8 differences over 0.3 eV between those cases, r²SCAN+rVV10 had the right sign in 8, and was off by 0.63 eV (39%) on average. Most of the references rest on desorption peaks with an assumed prefactor, and are uncertain by about 15%. The largest misses, on diamond, are each for one mechanism. RPBE has no dispersion term, so can put a state that dispersion binds, as it does a large adsorbed molecule, far too high. The methods' agreement is therefore also counted without it."], "members": [{"member": "CH₃* + H* → CH₄(g), at two bonded surface atoms (Ga–CH₃ and As–H)", "note": "Its own record lists a doubt.", "r²SCAN+rVV10": 1.54, "HSE06-D3(BJ)": 1.61, "rev-vdW-DF2": 1.44, "RPBE": 1.47, "ωB97M-V": 1.81}, {"member": "H* + H* → H₂(g), at two bonded surface atoms (Ga–H and As–H)", "note": "Its own record lists a doubt.", "r²SCAN+rVV10": 1.37, "HSE06-D3(BJ)": 1.44, "rev-vdW-DF2": 1.27, "RPBE": 1.27, "ωB97M-V": 1.64}], "agreement": {"margin": 0.03, "all methods but RPBE": {"on_each_member's_sign": {"agree": 2, "disagree": 0}, "on_each_pair's_order": {"agree": 1, "disagree": 0}}, "all methods": {"on_each_member's_sign": {"agree": 2, "disagree": 0}, "on_each_pair's_order": {"agree": 1, "disagree": 0}}, "HSE06-D3(BJ) against r²SCAN+rVV10": {"on_each_member's_sign": {"agree": 2, "disagree": 0}, "on_each_pair's_order": {"agree": 1, "disagree": 0}, "mean_difference": 0.07, "mean_absolute_difference_as_percent_of_the_mean_size": 4.8, "mean_absolute_difference_in_changes_between_members_as_percent_of_their_mean_size": 0.0}, "rev-vdW-DF2 against r²SCAN+rVV10": {"on_each_member's_sign": {"agree": 2, "disagree": 0}, "on_each_pair's_order": {"agree": 1, "disagree": 0}, "mean_difference": -0.1, "mean_absolute_difference_as_percent_of_the_mean_size": 6.9, "mean_absolute_difference_in_changes_between_members_as_percent_of_their_mean_size": 0.0}, "ωB97M-V against r²SCAN+rVV10": {"on_each_member's_sign": {"agree": 2, "disagree": 0}, "on_each_pair's_order": {"agree": 1, "disagree": 0}, "mean_difference": 0.27, "mean_absolute_difference_as_percent_of_the_mean_size": 18.6, "mean_absolute_difference_in_changes_between_members_as_percent_of_their_mean_size": 0.0}, "RPBE against r²SCAN+rVV10": {"on_each_member's_sign": {"agree": 2, "disagree": 0}, "on_each_pair's_order": {"agree": 1, "disagree": 0}, "mean_difference": -0.085, "mean_absolute_difference_as_percent_of_the_mean_size": 5.8, "mean_absolute_difference_in_changes_between_members_as_percent_of_their_mean_size": 17.6}}}, {"quantity": "the largest rise on the whole way from the reactants to the products, any desorption included, in eV", "methods_and_checks": ["Plane-wave PAW DFT on slabs in the DFT code, with no zero-point terms. A learned potential proposed the structures, r²SCAN+rVV10 converged them, and any other method is a single point on those. This sort of step missed our check against measurements. Against 6 measured barriers to the desorption of H₂ from Si, Ge and diamond, and of HCl and HBr from Ge, with zero-point terms added and the lowest of our mechanisms for each, r²SCAN+rVV10 was off by 0.33 eV on average (15% of their mean size), and too high in 4. On the same structures the error was 0.34 eV (15%) in HSE06-D3(BJ), 0.43 eV (19%) in rev-vdW-DF2, 0.49 eV (21%) in RPBE. Of 8 differences over 0.3 eV between those cases, r²SCAN+rVV10 had the right sign in 8, and was off by 0.63 eV (39%) on average. Most of the references rest on desorption peaks with an assumed prefactor, and are uncertain by about 15%. The largest misses, on diamond, are each for one mechanism. RPBE has no dispersion term, so can put a state that dispersion binds, as it does a large adsorbed molecule, far too high. The methods' agreement is therefore also counted without it."], "members": [{"member": "CH₃* + H* → CH₄(g), at two bonded surface atoms (Ga–CH₃ and As–H)", "note": "Its own record lists a doubt.", "r²SCAN+rVV10": 1.54, "HSE06-D3(BJ)": 1.61, "rev-vdW-DF2": 1.44, "RPBE": 1.47, "ωB97M-V": 1.81}, {"member": "H* + H* → H₂(g), at two bonded surface atoms (Ga–H and As–H)", "note": "Its own record lists a doubt.", "r²SCAN+rVV10": 1.37, "HSE06-D3(BJ)": 1.44, "rev-vdW-DF2": 1.27, "RPBE": 1.27, "ωB97M-V": 1.64}], "agreement": {"margin": 0.03, "all methods but RPBE": {"on_each_member's_sign": {"agree": 2, "disagree": 0}, "on_each_pair's_order": {"agree": 1, "disagree": 0}}, "all methods": {"on_each_member's_sign": {"agree": 2, "disagree": 0}, "on_each_pair's_order": {"agree": 1, "disagree": 0}}, "HSE06-D3(BJ) against r²SCAN+rVV10": {"on_each_member's_sign": {"agree": 2, "disagree": 0}, "on_each_pair's_order": {"agree": 1, "disagree": 0}, "mean_difference": 0.07, "mean_absolute_difference_as_percent_of_the_mean_size": 4.8, "mean_absolute_difference_in_changes_between_members_as_percent_of_their_mean_size": 0.0}, "rev-vdW-DF2 against r²SCAN+rVV10": {"on_each_member's_sign": {"agree": 2, "disagree": 0}, "on_each_pair's_order": {"agree": 1, "disagree": 0}, "mean_difference": -0.1, "mean_absolute_difference_as_percent_of_the_mean_size": 6.9, "mean_absolute_difference_in_changes_between_members_as_percent_of_their_mean_size": 0.0}, "ωB97M-V against r²SCAN+rVV10": {"on_each_member's_sign": {"agree": 2, "disagree": 0}, "on_each_pair's_order": {"agree": 1, "disagree": 0}, "mean_difference": 0.27, "mean_absolute_difference_as_percent_of_the_mean_size": 18.6, "mean_absolute_difference_in_changes_between_members_as_percent_of_their_mean_size": 0.0}, "RPBE against r²SCAN+rVV10": {"on_each_member's_sign": {"agree": 2, "disagree": 0}, "on_each_pair's_order": {"agree": 1, "disagree": 0}, "mean_difference": -0.085, "mean_absolute_difference_as_percent_of_the_mean_size": 5.8, "mean_absolute_difference_in_changes_between_members_as_percent_of_their_mean_size": 17.6}}}, {"quantity": "the reaction energy, in eV", "methods_and_checks": ["Plane-wave PAW DFT on slabs in the DFT code, with no zero-point terms. A learned potential proposed the structures, r²SCAN+rVV10 converged them, and any other method is a single point on those. This sort of step missed our check against measurements. Against 6 measured barriers to the desorption of H₂ from Si, Ge and diamond, and of HCl and HBr from Ge, with zero-point terms added and the lowest of our mechanisms for each, r²SCAN+rVV10 was off by 0.33 eV on average (15% of their mean size), and too high in 4. On the same structures the error was 0.34 eV (15%) in HSE06-D3(BJ), 0.43 eV (19%) in rev-vdW-DF2, 0.49 eV (21%) in RPBE. Of 8 differences over 0.3 eV between those cases, r²SCAN+rVV10 had the right sign in 8, and was off by 0.63 eV (39%) on average. Most of the references rest on desorption peaks with an assumed prefactor, and are uncertain by about 15%. The largest misses, on diamond, are each for one mechanism. RPBE has no dispersion term, so can put a state that dispersion binds, as it does a large adsorbed molecule, far too high. The methods' agreement is therefore also counted without it."], "members": [{"member": "CH₃* + H* → CH₄(g), at two bonded surface atoms (Ga–CH₃ and As–H)", "note": "Its own record lists a doubt.", "r²SCAN+rVV10": -0.15, "HSE06-D3(BJ)": -0.1, "rev-vdW-DF2": -0.29, "RPBE": -0.7, "ωB97M-V": -0.1}, {"member": "H* + H* → H₂(g), at two bonded surface atoms (Ga–H and As–H)", "note": "Its own record lists a doubt.", "r²SCAN+rVV10": 0.16, "HSE06-D3(BJ)": 0.2, "rev-vdW-DF2": -0.01, "RPBE": -0.19, "ωB97M-V": 0.21}], "agreement": {"margin": 0.03, "all methods but RPBE": {"on_each_member's_sign": {"agree": 1, "disagree": 0, "too_close_to_tell": 1}, "on_each_pair's_order": {"agree": 1, "disagree": 0}}, "all methods": {"on_each_member's_sign": {"agree": 1, "disagree": 1}, "on_each_pair's_order": {"agree": 1, "disagree": 0}}, "HSE06-D3(BJ) against r²SCAN+rVV10": {"on_each_member's_sign": {"agree": 2, "disagree": 0}, "on_each_pair's_order": {"agree": 1, "disagree": 0}, "mean_difference": 0.045, "mean_absolute_difference_as_percent_of_the_mean_size": 29.0, "mean_absolute_difference_in_changes_between_members_as_percent_of_their_mean_size": 3.2}, "rev-vdW-DF2 against r²SCAN+rVV10": {"on_each_member's_sign": {"agree": 1, "disagree": 0, "too_close_to_tell": 1}, "on_each_pair's_order": {"agree": 1, "disagree": 0}, "mean_difference": -0.155, "mean_absolute_difference_as_percent_of_the_mean_size": 100.0, "mean_absolute_difference_in_changes_between_members_as_percent_of_their_mean_size": 9.7}, "ωB97M-V against r²SCAN+rVV10": {"on_each_member's_sign": {"agree": 2, "disagree": 0}, "on_each_pair's_order": {"agree": 1, "disagree": 0}, "mean_difference": 0.05, "mean_absolute_difference_as_percent_of_the_mean_size": 32.3, "mean_absolute_difference_in_changes_between_members_as_percent_of_their_mean_size": 0.0}, "RPBE against r²SCAN+rVV10": {"on_each_member's_sign": {"agree": 1, "disagree": 1}, "on_each_pair's_order": {"agree": 1, "disagree": 0}, "mean_difference": -0.45, "mean_absolute_difference_as_percent_of_the_mean_size": 290.3, "mean_absolute_difference_in_changes_between_members_as_percent_of_their_mean_size": 64.5}}}]}